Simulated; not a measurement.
{"formula": "PaICl6", "space_group": "P-1", "property": "orbital make-up of the electronic states", "method": {"name": "r²SCAN+rVV10, with Löwdin's projections of the states", "program": "our DFT code", "known_error": "In our tests on 61 crystals, our DFT code and VASP agreed within 0.05 eV on a centre and 1 point on a share nine times in ten, but another choice of orbitals often changes a share by 10 to 60% of itself, and typically moves a centre by 0.1 eV, or by 0.3 for an early metal's d and 0.7 for a metal's p."}, "notes": ["Our DFT code projects the states on free atoms' orbitals, made orthogonal by Löwdin's method, and our own script averages over energy, so counts and shares are approximate.", "A shell's centre is the mean energy of the middle 80% of its filled states, over all its element's atoms, and its marks are the means around their 10% and 90% points. Its count includes its share of the bonds, so a formally empty shell has one too.", "Energies are from the valence-band top, and states are counted down to −12 eV, or −17 for Pa 6d, I 5p and Cl 3p. A shell may have gaps between its marks, so its centre is a mean and needn't be a level. Weight in a distant band can pull a mark far out, and the centre too.", "In reality the 5f states of Pa are much changed by spin–orbit coupling and by correlation, which are left out, so their figures are only a rough guide.", "The shares of the highest filled and the lowest empty state are means over any states that are degenerate with them. Those within 0.3 eV can differ, since a flatter band nearby can outweigh that state.", "The rest of the states lies in shells that aren't named, such as most elements' outer s, or in no orbital, as between the atoms. Most metals' empty p shells aren't projected on, so their neighbours' counts and shares take in part of that weight.", "The d shell of Pa is wide enough to take in part of the neighbours' states, so its weight in the filled states can be too high.", "These states are calculated without spin–orbit coupling, which would split I 5p.", "The remaining notes are on the crystal's structure and ground state.", "Few compounds of Pa have been made, so a missing competing phase is likelier than usual.", "Where empty 5f levels set the gap, that in r²SCAN+rVV10 can be far narrower than a hybrid functional's, and we haven't tested it against measurement.", "With spin–orbit coupling a gap in r²SCAN+rVV10 is usually too narrow, so it needn't be nearer the real one than the gap without."], "values": {"filled_shells": {"Pa 6d": {"electrons_per_atom": 2.5, "centre_eV": null, "lower_mark_eV": null, "upper_mark_eV": -2.1}, "Pa 5f": {"electrons_per_atom": 1.6, "centre_eV": -1.85, "lower_mark_eV": -2.7, "upper_mark_eV": -1.4}, "I 5p": {"electrons_per_atom": 4.7, "centre_eV": -1.06, "lower_mark_eV": -4.9, "upper_mark_eV": -0.1}, "Cl 3p": {"electrons_per_atom": 5.2, "centre_eV": -2.3, "lower_mark_eV": -3.8, "upper_mark_eV": -1.3}}, "shares_within_0.3_eV_of_the_valence_band_top_percent": {"I 5p": 79, "Cl 3p": 18, "Pa 5f": 1, "Pa 6d": 1, "the rest": 1}, "shares_within_0.3_eV_of_the_conduction_band_bottom_percent": {"Pa 5f": 88, "I 5p": 7, "Cl 3p": 4, "the rest": 1}, "shares_of_the_highest_filled_state_percent": {"I 5p": 74, "Cl 3p": 22, "Pa 5f": 4, "the rest": 1}, "shares_of_the_lowest_empty_state_percent": {"Pa 5f": 75, "I 5p": 16, "Cl 3p": 7, "the rest": 3}}, "structure": {"cell": {"a": 6.445, "b": 7.121, "c": 7.023, "alpha": 62.14, "beta": 63.75, "gamma": 78.93}, "sites": [["Pa", "1a", 0, 0, 0], ["I", "1e", 0.5, 0.5, 0], ["Cl", "2i", 0.2134, 0.3447, 0.6963], ["Cl", "2i", 0.2181, 0.9393, 0.2427], ["Cl", "2i", 0.3088, 0.7998, 0.7493]], "relaxed_in": "r²SCAN+rVV10", "starting_structure": "a calculated one from the Alexandria database"}, "ground_state": {"method": "r²SCAN+rVV10", "program": "our DFT code", "energy_above_hull_meV_per_atom": 32, "magnetic_order": "none"}, "notes_on_the_results": {"notes": ["Part of Pa 6d lies far down, among the s bands, which pull its lower mark down to −14.7 eV, and can pull its centre too, which comes out at −5.32 eV, so neither is given as a value."]}, "run_times": {"this_property": ["Our DFT code, r²SCAN+rVV10 single point with density of states (8 atoms, 100 k-points, 900-point k-mesh for the density of states): 55 s on 16 vCPUs (Intel Xeon)."]}}